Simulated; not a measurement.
{"formula": "Mg3ZnPo4", "space_group": "P-43m", "property": "relaxed structure and formation energy", "method": {"name": "r²SCAN+rVV10", "program": "our DFT code", "known_error": "On compounds with a large volume per atom in our tests, it missed measured formation enthalpies by 0.06 eV per atom and volumes by 1.7% on average."}, "notes": ["A learned potential took the relaxation's first steps, and DFT finished it. No distortion of lower symmetry was looked for, except any that an order of spins or orbitals brings, so the crystal may be unstable against one.", "The values with spin–orbit coupling rest on a further run, with no atom moved. All the others leave it out. In our tests on six compounds, our DFT code and VASP differed by 0.01 eV per atom on average in the coupling's effect on the formation energy.", "The hull is built from a list of measured and predicted phases of these elements, in the same method. Most of those were relaxed by a learned potential and then loosely by DFT, which in a few left the potential's cell as it was.", "Without spin–orbit coupling, which lowers free atoms of Tl, Pb, Bi and Po, the cohesive energy is too high.", "The density takes Po's mass number as 209.", "Our list of phases has no other structure of this formula, so none was compared.", "Nearly all the compounds of Po from which the hull is built are copies of like elements' compounds, so a missing competing phase is likelier than usual.", "Polonium has no stable isotope, so this crystal is radioactive.", "Its two gaps alone don't show whether spin–orbit coupling has inverted the bands.", "Without spin–orbit coupling, the gap in r²SCAN+rVV10 of a compound of Pb, Bi or Po can be far wider than the real one, as it is in PbTe and Bi₂Te₃.", "With spin–orbit coupling a gap in r²SCAN+rVV10 is usually too narrow, unless the bands are inverted, so it needn't be nearer the real one than the gap without."], "structure": {"cell": {"a": 6.544}, "sites": [["Mg", "3c", 0, 0.5, 0.5], ["Zn", "1a", 0, 0, 0], ["Po", "4e", 0.2424, 0.2424, 0.2424]], "relaxed_in": "r²SCAN+rVV10", "before_relaxation": {"source": "a guess, made by putting other elements into another crystal's structure, with its cell estimated from like compounds, by learned potentials and a fit to DFT's volumes", "space_group": "P-43m", "cell": {"a": 6.583}, "sites": [["Mg", "3c", 0, 0.5, 0.5], ["Zn", "1a", 0, 0, 0], ["Po", "4e", 0.2417, 0.2417, 0.2417]]}}, "values": {"formation_energy_eV_per_atom": -0.604, "energy_above_hull_meV_per_atom": 14, "cohesive_energy_eV_per_atom": 2.72, "band_gap_eV": 1.24, "gap_is_direct": true, "least_direct_gap_eV": 1.24, "density_g_per_cm3": 5.77, "volume_Å3_per_atom": 35.03, "magnetic_order": "none", "formation_energy_with_spin_orbit_eV_per_atom": -0.497, "band_gap_with_spin_orbit_eV": 0.51, "least_direct_gap_with_spin_orbit_eV": 0.51, "dimensions_of_bonding": 3, "is_polar": false, "nearest_neighbours_Å": {"Zn–Po": 2.75, "Mg–Po": 2.86}, "neighbours": {"Mg": "4 Po at 2.86 Å [tetrahedron]", "Zn": "4 Po at 2.75 Å [tetrahedron]", "Po": "1 Zn at 2.75 Å and 3 Mg at 2.86 Å"}, "lowest_mixture_of_other_formulas": [{"formula": "MgPo", "space_group": "P6_3mc", "share_of_atoms": 0.75, "formation_energy_eV_per_atom": -0.733, "structure_is_by_analogy": true}, {"formula": "ZnPo", "space_group": "F-43m", "share_of_atoms": 0.25, "formation_energy_eV_per_atom": -0.272}], "energy_above_that_mixture_meV_per_atom": 14}, "notes_on_the_results": {"notes": ["The formation energy is relative to hcp Mg, hcp Zn and simple cubic Po.", "The relaxed crystal is itself among the listed phases, one built by analogy with a form of Mg₃ZnTe₄.", "No moments survive from a start with parallel spins.", "The band gap is direct, at Γ."]}, "run_times": {"relaxation_and_ground_state": ["The learned potential PET-MAD, first guess at the structure, which DFT may not use (8 atoms): 8 s on 4 vCPUs (Intel Xeon).", "Our DFT code, r²SCAN+rVV10 single point, 2 runs (8 atoms): 13 s (3×3×3 k-mesh) and 37 s (32 k-points, spin-polarised) on 4 vCPUs (Intel Xeon).", "Our DFT code, r²SCAN+rVV10 relaxation, 2 runs (8 atoms): 52 s (128 k-points, 3 steps) and 1.8 min (32 k-points, 9 steps) on 4 vCPUs (Intel Xeon).", "Our DFT code, r²SCAN+rVV10 single point with band energies, 2 runs (8 atoms, 32 k-points): 21 s (bands at 8 k-points) and 28 s (bands at 19 k-points) on 4 vCPUs (Intel Xeon).", "Our DFT code, r²SCAN+rVV10+SOC single point with band energies (8 atoms, 3×3×3 k-mesh, bands at 7 k-points): 95 s on 4 vCPUs (Intel Xeon).", "Our DFT code, r²SCAN+rVV10+SOC single point with band energies (8 atoms, 3×3×3 k-mesh, with a search for the band edges over many further k-points): 1.9 min on 16 vCPUs (Intel Xeon).", "Together these used 54 vCPU-minutes."]}}